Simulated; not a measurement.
{"material": "amorphous SiO₂/largely crystalline HfO₂ with an oxide layer of 75% Dy and 25% Gd", "family": "dipole layers between amorphous silica and largely crystalline hafnia", "design": {"dopant": "Gd", "codopant": "Dy", "share": 75}, "added_cations_1e14_per_cm2": {"Dy": 5.44, "Gd": 1.81}, "method": "Learned potentials made this structure. NEP89 quenched the two films, and PET-MAD relaxed them, and then, with every mass set to 25 u, melted the middle of the stack at 5000 K, held it at 3200 K for 4.5 ps, cooled it to 1400 K in 9 ps and then to 100 K, and relaxed it. r²SCAN in VASP at 420 eV (PAW, Γ point, dipole correction) then relaxed it for up to 12 steps, towards 0.12 eV/Å. Atoms tagged 0 stayed where the potentials put them, and those tagged 2 moved as one body. A threshold shift is the vacuum step of a blank, which is the same stack with a layer of HfO₂, less this stack's. The learned potential is poor for open 4f shells, so it melted Y in place of Dy, and only the DFT relaxation tells the two apart. There Dy is trivalent, with its 4f electrons held in the core, so their levels are left out of the gap. The learned potential is poor for open 4f shells, so it melted Y in place of Gd, and only the DFT relaxation tells the two apart. There Gd is trivalent, with its 4f electrons held in the core, so their levels are left out of the gap. Our DFT code has no PAW file of Eu, Gd or Yb with 4f in the core, so VASP calculated these cells. The undoped ones are our DFT code's.", "check_against_measurements": "This method missed its check: for six elements, differences between mean shifts were 0.32 V off, where 0.25 was allowed and predicting no change gives 0.44. That supports a large change's direction, and not its size. The other quantities are unchecked. Measured with Dy alone, in other stacks: about −0.25 V from a 1 nm cap, of which an unknown share reached the interface (Van Elshocht et al., Journal of Vacuum Science and Technology B 27, 209, 2009). Measured with Gd alone, in other stacks: about −0.35 V from a cap of unknown dose, though +0.11 V without the gate's silicon overlayer (Caraveo-Frescas et al., Applied Physics Letters, 2012).", "limits": "There is no silicon channel, gate metal or fixed charge, and the layer was put at the interface by hand. The potentials have no explicit long-range electrostatics. PET-MAD's energies favour large dipoles more than r²SCAN's do, so it probably exaggerates differences between layers. The slab's free faces can set its gap. The melt's height is fixed by an assumed volume for each oxide, which the added thickness mostly repeats.", "note": "This is one small glass. Its step scatters from glass to glass by 0.6 to 1.2 V, depending on the layer, so only the mean of many is a prediction. A state's shares are of its weight inside VASP's PAW spheres, and another division would give other shares.", "caution": "Some of these results are doubtful; see the notes after them.", "zero_of_the_shifts": "The blank only adds HfO₂ to HfO₂, which should shift nothing, yet its vacuum step lies 0.26 ± 0.05 V from that of the stack with no layer, for an unknown cause. So the zero of these shifts is unsure by about that much, and those from the blank were mostly more negative than the measured ones.", "threshold_shift_of_all_cells_V": {"mean": -0.451, "standard_error": 0.075, "cells": 128, "mean_from_the_stack_with_no_layer": -0.186}, "r2SCAN": {"vacuum_step_hafnia_less_silica_eV": -1.506, "slab_gap_eV": 4.091, "highest_filled_state_shares": {"O": 0.95, "Si": 0.0, "Hf": 0.05, "Dy": 0.0, "Gd": 0.0}, "lowest_empty_state_shares": {"O": 0.17, "Si": 0.01, "Hf": 0.1, "Dy": 0.72, "Gd": 0.01}, "threshold_shift_V": 0.006, "largest_force_left_eV_per_angstrom": 3.002, "dopants": {"Dy": {"effective_coordination_number": 5.79, "oxygen_bond_angstrom": 2.295, "share_of_its_oxygens_on_Si": 0.44, "share_of_its_oxygens_on_Hf": 0.6}, "Gd": {"effective_coordination_number": 4.42, "oxygen_bond_angstrom": 2.236, "share_of_its_oxygens_on_Si": 0.89, "share_of_its_oxygens_on_Hf": 0.0}}, "Si_O_Si_bridges": 40, "oxygens_on_one_Si": 16, "O_O_bonds": 0}, "structure_from_the_learned_potentials": {"cell_angstrom": [10.5, 10.5, 29.0], "elements": "O Si O O O O Si O O O Si O O O Si O O Si O Si O Si O O O Si O Si Si O Si Si O O O O Si O O O O O Si O O O O O Si Si Si Si O O O O O O O O Si O O Si Si Si O O Si O Si O O Hf O Hf Hf Hf Hf O Hf O Hf Hf O O Hf O Hf O Hf O Hf O O Hf O O O Hf O Hf O O O O O O O O O O Hf O O O O O O O O O O O Hf Hf Hf O Hf O O Hf O O O O Hf O Hf O Hf O O O O O O Dy Dy O Gd O Dy O O Gd O O Dy O Dy O O Dy", "tags": "01010000100110100100010101110100001000111101111011010101101111101001001111221122122112121211222211111221222112212122211112221221111212111222212111111111111111111111", "positions_angstrom": [[2.121, 7.28, 5.147], [6.464, 8.651, 9.88], [10.264, 1.556, 7.882], [1.071, 3.294, 16.294], [2.691, 8.242, 7.637], [8.355, 8.876, 6.702], [4.831, 10.38, 6.031], [0.05, 10.174, 5.921], [6.872, 10.346, 12.664], [6.27, 8.581, 8.27], [0.687, 0.964, 6.658], [3.281, 8.735, 11.058], [1.392, 2.83, 9.877], [10.127, 7.461, 5.518], [1.704, 8.33, 11.168], [0.096, 8.623, 7.934], [5.405, 4.219, 6.297], [6.189, 5.701, 9.892], [1.073, 3.748, 7.487], [0.381, 2.865, 8.641], [3.674, 9.359, 5.452], [8.911, 4.442, 10.403], [3.021, 3.514, 5.624], [5.979, 7.211, 10.443], [0.8, 4.905, 5.163], [2.655, 3.455, 16.612], [10.36, 8.212, 15.524], [5.644, 0.869, 12.95], [0.868, 6.426, 5.731], [7.995, 3.518, 11.409], [1.425, 3.586, 5.912], [3.498, 0.993, 8.254], [4.831, 1.484, 5.557], [4.603, 10.494, 7.623], [7.897, 9.008, 10.609], [6.742, 6.724, 6.54], [9.913, 8.779, 6.472], [4.023, 2.496, 7.856], [3.354, 0.69, 9.827], [10.12, 5.005, 11.328], [8.766, 8.641, 13.234], [7.805, 5.486, 9.748], [6.857, 8.356, 6.784], [1.337, 6.178, 15.635], [1.292, 7.492, 12.448], [9.503, 3.604, 9.165], [2.386, 4.891, 13.555], [1.055, 6.288, 7.35], [2.736, 5.73, 14.891], [7.539, 5.04, 14.752], [1.317, 7.613, 8.24], [0.469, 0.326, 12.261], [0.813, 2.128, 5.509], [1.001, 9.823, 11.102], [2.126, 0.716, 7.401], [4.221, 0.338, 12.334], [5.848, 2.328, 12.274], [6.137, 9.443, 5.788], [9.342, 0.368, 12.042], [1.401, 7.423, 9.831], [4.03, 10.145, 10.872], [5.65, 4.653, 11.019], [6.61, 4.524, 13.499], [5.452, 5.758, 6.91], [8.227, 9.661, 12.077], [3.242, 7.932, 6.119], [4.287, 6.706, 6.304], [5.507, 9.85, 10.331], [4.372, 2.923, 6.312], [5.309, 5.519, 8.517], [6.542, 3.758, 12.06], [9.096, 5.159, 14.428], [5.719, 1.328, 18.061], [7.613, 5.525, 18.486], [2.437, 3.175, 21.832], [4.187, 4.589, 22.318], [4.201, 5.498, 18.603], [9.501, 2.954, 19.722], [4.187, 9.836, 22.331], [5.941, 5.701, 22.037], [5.953, 8.161, 19.727], [9.436, 3.171, 21.836], [0.687, 4.586, 22.318], [2.36, 7.964, 19.785], [0.89, 0.045, 16.386], [2.436, 0.449, 22.035], [9.382, 8.113, 19.682], [4.186, 8.462, 23.803], [0.659, 0.215, 18.497], [7.683, 3.214, 23.79], [4.052, 0.069, 18.279], [5.848, 4.11, 18.17], [9.438, 1.92, 23.42], [2.436, 8.423, 21.848], [4.183, 3.217, 23.788], [0.688, 9.834, 22.331], [1.143, 1.808, 12.495], [2.604, 6.664, 18.062], [9.357, 9.551, 18.202], [9.229, 2.698, 16.322], [6.265, 9.263, 17.998], [7.689, 4.587, 22.321], [0.686, 6.021, 23.848], [7.637, 9.537, 20.177], [4.187, 0.778, 23.848], [5.934, 3.176, 21.834], [5.934, 8.424, 21.848], [0.633, 1.678, 20.047], [7.729, 4.318, 20.135], [0.688, 0.777, 23.849], [0.69, 3.215, 23.788], [0.808, 10.158, 13.726], [2.437, 7.168, 23.427], [4.194, 4.285, 20.216], [7.692, 6.02, 23.851], [9.437, 0.444, 22.04], [5.939, 0.449, 22.037], [0.672, 4.227, 20.002], [0.617, 6.98, 19.76], [5.524, 0.975, 14.529], [5.81, 6.694, 18.03], [9.438, 5.699, 22.033], [9.435, 8.42, 21.846], [4.187, 6.022, 23.847], [5.854, 2.787, 19.745], [7.686, 9.834, 22.333], [5.937, 1.925, 23.418], [6.877, 6.332, 15.461], [2.407, 2.701, 19.834], [9.212, 4.146, 17.974], [4.187, 1.723, 20.035], [2.438, 1.925, 23.417], [4.238, 9.497, 20.004], [2.436, 5.701, 22.032], [7.588, 6.958, 19.955], [0.609, 9.485, 20.207], [7.679, 0.27, 18.367], [7.687, 0.775, 23.853], [9.438, 7.167, 23.427], [0.687, 8.462, 23.803], [5.939, 7.17, 23.429], [2.178, 9.235, 18.271], [7.682, 8.461, 23.804], [9.188, 6.729, 18.077], [7.671, 1.776, 19.742], [7.494, 3.723, 15.811], [3.658, 7.101, 15.052], [5.793, 2.304, 16.082], [0.57, 5.576, 17.993], [4.215, 6.953, 20.027], [10.236, 6.912, 13.819], [4.033, 9.525, 16.544], [9.476, 10.034, 15.065], [7.854, 1.074, 16.415], [9.648, 1.646, 18.056], [1.396, 3.877, 11.722], [2.426, 1.273, 18.32], [3.468, 2.185, 16.055], [1.972, 8.423, 16.168], [9.933, 1.778, 14.797], [1.593, 1.44, 14.796], [3.52, 4.72, 15.992], [2.727, 3.93, 18.18], [5.492, 7.894, 16.112]]}, "structure_after_r2SCAN": {"cell_angstrom": [10.5, 10.5, 29.0], "elements": "O Si O O O O Si O O O Si O O O Si O O Si O Si O Si O O O Si O Si Si O Si Si O O O O Si O O O O O Si O O O O O Si Si Si Si O O O O O O O O Si O O Si Si Si O O Si O Si O O Hf O Hf Hf Hf Hf O Hf O Hf Hf O O Hf O Hf O Hf O Hf O O Hf O O O Hf O Hf O O O O O O O O O O Hf O O O O O O O O O O O Hf Hf Hf O Hf O O Hf O O O O Hf O Hf O Hf O O O O O O Dy Dy O Gd O Dy O O Gd O O Dy O Dy O O Dy", "tags": "01010000100110100100010101110100001000111101111011010101101111101001001111221122122112121211222211111221222112212122211112221221111212111222212111111111111111111111", "positions_angstrom": [[2.121, 7.28, 5.147], [6.305, 8.568, 9.871], [10.264, 1.556, 7.882], [0.426, 3.472, 15.658], [2.691, 8.242, 7.637], [8.355, 8.876, 6.702], [4.831, 10.38, 6.031], [0.05, 10.174, 5.921], [6.672, 10.482, 12.492], [6.27, 8.581, 8.27], [0.687, 0.964, 6.658], [3.079, 8.803, 11.303], [1.438, 2.828, 9.84], [10.127, 7.461, 5.518], [1.517, 8.325, 11.159], [0.096, 8.623, 7.934], [5.405, 4.219, 6.297], [6.086, 5.612, 9.932], [1.073, 3.748, 7.487], [0.381, 2.865, 8.641], [3.674, 9.359, 5.452], [8.76, 4.296, 10.526], [3.021, 3.514, 5.624], [5.875, 7.121, 10.468], [0.8, 4.905, 5.163], [1.955, 3.69, 16.169], [9.68, 7.87, 15.575], [5.435, 0.857, 13.045], [0.868, 6.426, 5.731], [7.764, 3.281, 11.341], [1.425, 3.586, 5.912], [3.498, 0.993, 8.254], [4.831, 1.484, 5.557], [4.603, 10.494, 7.623], [7.734, 8.976, 10.548], [6.742, 6.724, 6.54], [9.913, 8.779, 6.472], [4.023, 2.496, 7.856], [3.236, 0.635, 9.786], [9.828, 4.839, 11.63], [8.385, 8.663, 13.163], [7.71, 5.385, 9.872], [6.857, 8.356, 6.784], [0.873, 6.264, 14.91], [0.944, 7.451, 12.353], [9.544, 3.588, 9.318], [2.488, 4.913, 13.188], [1.055, 6.288, 7.35], [2.396, 5.903, 14.453], [7.051, 5.21, 14.728], [1.317, 7.613, 8.24], [0.201, 0.201, 12.24], [0.813, 2.128, 5.509], [0.772, 9.782, 11.037], [2.126, 0.716, 7.401], [4.074, 0.562, 12.231], [5.702, 2.522, 12.863], [6.137, 9.443, 5.788], [9.124, 0.369, 11.873], [1.415, 7.402, 9.816], [3.864, 10.154, 10.899], [5.493, 4.509, 10.978], [6.753, 4.921, 13.21], [5.452, 5.758, 6.91], [7.996, 9.712, 11.976], [3.242, 7.932, 6.119], [4.287, 6.706, 6.304], [5.286, 9.698, 10.335], [4.372, 2.923, 6.312], [5.309, 5.519, 8.517], [6.417, 3.778, 12.115], [8.629, 5.182, 14.876], [4.836, 1.413, 17.744], [6.614, 5.669, 18.112], [1.479, 3.235, 21.411], [3.23, 4.649, 21.897], [3.228, 5.632, 18.111], [8.652, 3.172, 19.301], [3.229, 9.896, 21.911], [4.984, 5.761, 21.617], [4.966, 8.237, 19.34], [8.478, 3.231, 21.415], [-0.271, 4.646, 21.897], [1.274, 7.959, 19.375], [0.116, -0.088, 16.21], [1.479, 0.509, 21.615], [8.357, 8.241, 19.249], [3.228, 8.522, 23.382], [-0.226, 0.341, 18.245], [6.725, 3.274, 23.37], [3.1, 0.248, 18.013], [4.931, 4.21, 17.738], [8.48, 1.98, 22.999], [1.478, 8.483, 21.427], [3.226, 3.277, 23.368], [-0.27, 9.895, 21.911], [0.891, 1.672, 12.533], [1.618, 6.842, 17.513], [8.463, 9.79, 17.745], [8.618, 2.906, 15.931], [5.45, 9.334, 17.643], [6.731, 4.647, 21.9], [-0.271, 6.081, 23.428], [6.719, 9.639, 19.789], [3.23, 0.838, 23.427], [4.976, 3.237, 21.413], [4.977, 8.484, 21.427], [-0.271, 1.756, 19.752], [6.732, 4.419, 19.745], [-0.27, 0.837, 23.429], [-0.268, 3.275, 23.368], [0.354, 9.973, 13.716], [1.48, 7.228, 23.006], [3.271, 4.431, 19.779], [6.735, 6.081, 23.431], [8.479, 0.504, 21.62], [4.981, 0.509, 21.617], [-0.207, 4.314, 19.716], [-0.465, 7.073, 19.06], [5.246, 0.552, 14.58], [4.842, 6.838, 17.62], [8.481, 5.759, 21.613], [8.477, 8.48, 21.426], [3.229, 6.082, 23.426], [4.947, 2.936, 19.338], [6.728, 9.894, 21.913], [4.98, 1.985, 22.998], [6.309, 6.469, 15.354], [1.412, 2.889, 19.404], [8.286, 4.408, 17.62], [3.222, 1.886, 19.572], [1.48, 1.985, 22.996], [3.441, 9.679, 19.687], [1.478, 5.761, 21.612], [6.592, 7.054, 19.625], [-0.399, 9.516, 19.823], [6.712, 0.399, 18.043], [6.73, 0.836, 23.432], [8.481, 7.227, 23.006], [-0.27, 8.522, 23.382], [4.981, 7.23, 23.008], [1.371, 9.416, 18.076], [6.725, 8.521, 23.384], [7.963, 7.051, 17.594], [6.831, 1.947, 19.305], [6.754, 3.784, 15.387], [3.186, 7.319, 14.669], [5.13, 2.362, 15.792], [-0.671, 6.134, 16.885], [3.175, 7.092, 19.535], [9.752, 6.839, 13.45], [3.196, 9.689, 16.304], [8.811, 9.874, 15.144], [7.14, 1.344, 16.296], [9.186, 2.034, 17.625], [1.284, 3.725, 11.752], [1.474, 1.46, 17.856], [2.837, 2.43, 15.646], [1.376, 8.482, 15.855], [9.229, 1.638, 14.629], [0.911, 1.368, 14.83], [2.9, 5.001, 15.789], [1.811, 4.064, 17.748], [4.842, 8.203, 15.759]]}, "notes_on_the_results": {"known_limit": "Where our DFT code holds a lanthanide's 4f shell in the core, it uses pslibrary's PAW files with an added f projector. That projector was set by agreement with VASP, so a repeat in VASP isn't wholly independent. "}, "run_times": ["melt and quench of 2 cells with the learned potential PET-MAD, 64 runs (164 atoms): 3,601 to 6,739 s each on 4 vCPUs (AMD EPYC).", "r²SCAN relaxation in VASP, 128 runs (164 atoms): 1,107 to 6,938 s each on 16 vCPUs (AMD EPYC, Intel Xeon).", "HSE06 single point in VASP, 4 runs (164 atoms): 1,391 to 2,169 s each on 16 vCPUs (AMD EPYC, Intel Xeon)."]}